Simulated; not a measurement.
{"formula": "Ca2MnVO7", "space_group": "Cm", "property": "relaxed structure and formation energy", "method": {"name": "r²SCAN+U (U = 1.7 eV on Mn and 1 eV on V)", "program": "dft", "known_error": "On oxides and halides with a U in our tests, it missed measured formation enthalpies by 0.03 eV per atom and volumes by 1% on average. Its competing phases and elements may have used one too. Put on one zero, their energies agreed within 0.13 meV per atom in nine of ten, but about one magnetic run in fifty ended in another state."}, "notes": ["The hull is built from a list of measured and predicted phases of these elements, in the same method. Most of those were relaxed by a learned potential and then loosely by DFT, which in a few left the potential's cell as it was.", "The energies of the metals with a U, and of O₂, F₂ and Cl₂, each have a shift that is fitted to measured formation enthalpies.", "A label such as O1 counts that element's sites, in the structure's order.", "The formation energy is relative to fcc Ca, Mn's fitted energy, V's fitted energy and O₂'s fitted energy.", "Our list of phases has no other structure of this formula, so none was compared.", "Its gap is called direct or indirect in the zone of the magnetic cell, which is twice as large as the crystal's primitive cell and folds its bands.", "In our tests on oxides, the gap in r²SCAN with a U missed measured ones by 0.5 eV on average, and was about as often too wide as too narrow.", "r²SCAN+U can choose the wrong magnetic order, or give one to a crystal that really has none."], "caution": "Some of these results are doubtful; see the notes after them.", "structure": {"cell": {"a": 7.17, "b": 9.272, "c": 4.909, "beta": 101.78}, "sites": [["Ca", "4b", 0, 0.1949, 0], ["Mn", "2a", 0.2696, 0, 0.5907], ["V", "2a", 0.7195, 0, 0.4127], ["O", "2a", 0.1206, 0, 0.2827], ["O", "2a", 0.4958, 0, 0.5069], ["O", "2a", 0.8861, 0, 0.712], ["O", "4b", 0.2386, 0.3502, 0.2216], ["O", "4b", 0.2611, 0.1503, 0.7746]], "relaxed_in": "r²SCAN+U (U = 1.7 eV on Mn and 1 eV on V)", "before_relaxation": {"source": "a calculated one from the Open Quantum Materials Database", "space_group": "Cm", "cell": {"a": 7.141, "b": 9.111, "c": 4.841, "beta": 101.32}, "sites": [["Ca", "4b", 0, 0.1995, 0], ["Mn", "2a", 0.2657, 0, 0.5819], ["V", "2a", 0.7216, 0, 0.4102], ["O", "2a", 0.0969, 0, 0.286], ["O", "2a", 0.4798, 0, 0.4537], ["O", "2a", 0.8718, 0, 0.731], ["O", "4b", 0.246, 0.3429, 0.2253], ["O", "4b", 0.2582, 0.1533, 0.7743]]}}, "values": {"formation_energy_eV_per_atom": -2.544, "energy_above_hull_meV_per_atom": 98, "band_gap_eV": 2.0, "gap_is_direct": false, "least_direct_gap_eV": 2.04, "density_g_per_cm3": 3.1, "volume_Å3_per_atom": 14.52, "magnetic_order": "antiferromagnetic", "kind_of_order_is_decided_in_this_method": true, "net_moment_μB_per_formula_unit": 0.0, "dimensions_of_bonding": 3, "is_polar": true, "nearest_neighbours_Å": {"Mn–O": 1.66, "V–O": 1.69, "Ca–O": 2.33}, "neighbours": {"Ca": "6 O at 2.33 to 2.40 Å", "Mn": "4 O (1 at 1.66, 2 at 1.67 and 1 at 1.75 Å) [MnO₄ tetrahedron, angles 104 to 114°]", "V": "4 O (1 at 1.69, 2 at 1.70 and 1 at 1.76 Å) [VO₄ tetrahedron]", "O1 and O5": "1 Mn at 1.66 to 1.67 Å and 2 Ca at 2.33 to 2.40 Å", "O2": "1 Mn at 1.75 Å and 1 V at 1.76 Å (Mn–O–V 178°)", "O3 and O4": "1 V at 1.69 to 1.70 Å and 2 Ca at 2.33 to 2.39 Å"}, "shortest_distances_of_other_pairs_Å": {"Mn–V": 3.51, "Ca–Mn": 3.55, "Ca–Ca": 3.61, "Ca–V": 3.62}, "lowest_mixture_of_other_formulas": [{"formula": "Ca2Mn3O8", "space_group": "C2/m", "share_of_atoms": 0.394, "formation_energy_eV_per_atom": -2.432, "structure_is_from": "the Materials Project"}, {"formula": "Ca5V3O12(O2)", "space_group": "P6_3/m", "share_of_atoms": 0.333, "formation_energy_eV_per_atom": -2.859, "structure_is_by_analogy": true}, {"formula": "Ca2V2O7", "space_group": "P-1", "share_of_atoms": 0.25, "formation_energy_eV_per_atom": -2.925, "structure_is_from": "the Materials Project"}, {"formula": "O2", "share_of_atoms": 0.023}], "energy_above_that_mixture_meV_per_atom": 98}, "notes_on_the_results": {"notes": ["DFT reaches this structure both by itself and after a learned potential has taken the relaxation's first steps. No distortion of lower symmetry was looked for, except any that an order of spins or orbitals brings, so the crystal may be unstable against one.", "Through its 6 O, Ca shares edges with 3 Ca, and corners with 3 Mn and 3 V. Through its 4 O, Mn shares corners with 6 Ca and 1 V. Through its 4 O, V shares corners with 6 Ca and 1 Mn.", "Occupations of the d shells' natural orbitals, out of 1 for each spin, with U = 1.7 eV on Mn and 1 eV on V: Mn, majority 0.99, 0.98, 0.50 × 2, 0.42 and minority 0.40, 0.39, 0.35, 0.27, 0.25; V, 0.36 × 2, 0.31, 0.30, 0.29 in both spins.", "The electrons with a U may settle in several states, and this is the lowest that a search found in this cell."]}, "run_times": {"relaxation_and_ground_state": ["The learned potential PET-OMat, first guess at the structure, which DFT may not use (11 atoms): 12 s on 4 vCPUs (AMD EPYC).", "r²SCAN+U single point, 14 runs: from 11 s (11 atoms, 60 k-points, light settings) to 41 s (22 atoms, 36 k-points, spin-polarised, light settings) on 4 vCPUs (AMD EPYC), summing to 4.9 min.", "r²SCAN+U single point, 5 runs (spin-polarised): from 14 s (22 atoms, 48 k-points, light settings) to 32 s (22 atoms, 128 k-points) on 16 vCPUs (AMD EPYC), summing to 1.9 min.", "r²SCAN+U search for the lowest filling of the orbitals, 3 runs (spin-polarised, light settings): from 9 s (11 atoms, 16 k-points) to 12 s (22 atoms, 2×2×2 k-mesh) on 4 vCPUs (AMD EPYC), summing to 31 s.", "r²SCAN+U relaxation, 2 runs (11 atoms, spin-polarised, 6 steps): 14 s (60 k-points) and 15 s (48 k-points) on 16 vCPUs (AMD EPYC).", "r²SCAN+U single point with band energies, 3 runs (22 atoms, 128 k-points, spin-polarised): from 44 s (bands at 22 k-points) to 70 s (bands at 89 k-points) on 16 vCPUs (AMD EPYC), summing to 2.7 min.", "Together these used 1.7 vCPU-hours."]}}